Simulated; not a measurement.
{"formula": "BaGaAlS4", "space_group": "P4/nbm", "property": "effective masses", "method": {"name": "r²SCAN+rVV10 without spin–orbit coupling or phonons, as the bare bands' conductivity masses, averaged over each edge's carriers at 300 K", "program": "The DFT code and BoltzTraP2 26.3.1", "known_error": "In our tests against HSE06 with spin–orbit coupling, r²SCAN's mean masses were 8% off for the electrons of 12 semiconductors and 13% off for the holes of nine, which were mostly too light."}, "notes": ["A carrier's mass is the harmonic mean over directions.", "The distance to the next band is the least at one k-point, among the states within 0.1 eV of the edge.", "Spin–orbit coupling splits a degenerate valence top, and can make the holes' density-of-states mass lighter.", "The remaining notes are on the crystal's structure and ground state.", "The gap in r²SCAN+rVV10 is typically 20 to 30% too narrow, by our tests."], "values": {"electron_mass_mₑ": 0.41, "electron_masses_by_direction_mₑ": {"in the ab plane": 0.5, "along c": 0.3}, "electron_density_of_states_mass_mₑ": 0.41, "effective_density_of_conduction_states_at_300_K_per_cm3": 6.7e+18, "conduction_bottom_at": "Z", "distance_to_the_next_conduction_band_eV": 1.82, "hole_mass_mₑ": 1.2, "hole_masses_by_direction_mₑ": {"in the ab plane": 1.1, "along c": 1.4}, "hole_density_of_states_mass_mₑ": 2.7, "effective_density_of_valence_states_at_300_K_per_cm3": 1.1e+20, "valence_top_at": "Γ", "distance_to_the_next_valence_band_eV": 0.0}, "structure": {"origin_choice": 2, "cell": {"a": 7.745, "c": 5.927}, "sites": [["Ba", "2a", 0.25, 0.25, 0], ["Ga", "2d", 0.75, 0.25, 0.5], ["Al", "2c", 0.75, 0.25, 0], ["S", "8m", 0.0925, 0.9075, 0.2464]], "relaxed_in": "r²SCAN+rVV10", "starting_structure": "a calculated one, made by putting other elements into a structure from the Materials Project or the Crystallography Open Database and relaxing it with the learned potential PET-OMat"}, "ground_state": {"method": "r²SCAN+rVV10", "program": "dft", "energy_above_hull_meV_per_atom": 12, "magnetic_order": "none"}, "notes_on_the_results": {"notes": ["Two bands meet at the valence top."]}, "run_times": {"this_property": ["r²SCAN+rVV10 single point with band energies, 6 runs (14 atoms, 36 k-points): from 7 s (bands at 26 k-points) to 17 s (bands at 320 k-points) on 16 vCPUs (AMD EPYC), summing to 75 s.", "BoltzTraP2, band interpolation and Boltzmann transport (14 atoms, 6 bands, 511 irreducible k-points): 8 s on 4 vCPUs (Intel Xeon).", "Together these used 21 vCPU-minutes."]}}